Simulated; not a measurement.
{"formula": "Lu2Se3", "space_group": "Fddd", "property": "phonon spectrum", "method": {"name": "harmonic phonons by finite displacements in r²SCAN+rVV10", "program": "The DFT code for the forces and phonopy 4.13 for the interpolation, with our own scripts for the force constants and sums", "known_error": "In our tests of r²SCAN on insulators without moments, the highest optical frequency at Γ, without any longitudinal shift, was typically 1.3% from the measured one (91 crystals) and the entropy at 298 K 1.2% (62), with nine in ten within about 6 and 4%, but one soft polar mode was 30% too low."}, "notes": ["The force constants are from frozen waves at 5 distinct wavevectors, on a superlattice that is at least 13 Å across.", "The LO–TO splitting is from Born charges and ε∞ found by perturbation theory with r²SCAN.", "The optical frequencies at Γ are without the shift of the longitudinal modes.", "The sums over the modes are given whether or not the crystal survives to each temperature, and leave out anharmonicity and thermal expansion.", "An instability between the calculated wavevectors could be missed, as could a weak one to a uniform strain.", "The Debye temperature is that of a Debye spectrum with the same mean frequency, and can lie far from the usual one, which rests on the sound waves.", "The dispersion's lines are in the reciprocal axes of the conventional cell, and run from Γ up to the wave that doubles the primitive cell. A point with * is interpolated, which is least sure for the lowest branches, and can make a real mode imaginary. At ζ = 0 the longitudinal modes have their shift for that direction.", "Wavevectors q are in the reciprocal axes of the conventional cell. After ≡ comes the shortest equivalent one.", "The remaining notes are on the crystal's structure and ground state.", "The gap in r²SCAN+rVV10 is typically 20 to 30% too narrow, by our tests."], "caution": "The crystal's structure or ground state is in some doubt; see the notes after the results.", "values": {"has_imaginary_modes": false, "highest_frequency_cm-1": 224, "optical_frequencies_at_gamma_cm-1": [40, 56, 63, 63, 64, 68, 74, 75, 77, 77, 77, 82, 85, 91, 100, 101, 101, 106, 108, 108, 109, 133, 134, 136, 137, 138, 140, 140, 141, 141, 142, 145, 147, 153, 154, 156, 157, 160, 162, 162, 168, 169, 172, 172, 172, 173, 174, 174, 177, 179, 183, 186, 193, 199, 199, 209, 212], "highest_longitudinal_frequency_at_gamma_cm-1": 224, "frequencies_at_zone_boundary_cm-1": {"q = (0, 0, 1)": [26, 26, 33, 33, 51, 51, 62, 62, 71, 71, 77, 77, 77, 77, 85, 85, 88, 88, 106, 106, 109, 109, 111, 111, 132, 132, 138, 138, 140, 140, 140, 140, 142, 142, 154, 154, 155, 155, 156, 156, 164, 164, 166, 166, 168, 168, 171, 171, 177, 177, 179, 179, 185, 185, 191, 191, 201, 201, 220, 220], "q = (0, 1, 0)": [37, 37, 50, 50, 57, 57, 65, 65, 70, 70, 70, 70, 80, 80, 81, 81, 88, 88, 97, 97, 101, 101, 123, 123, 132, 132, 136, 136, 137, 137, 143, 143, 147, 147, 152, 152, 152, 152, 158, 158, 158, 158, 166, 166, 168, 168, 171, 171, 173, 173, 179, 179, 181, 181, 190, 190, 200, 200, 211, 211], "q = (1, 0, 0) ≡ (0, 1, 1)": [37, 37, 53, 53, 62, 62, 66, 66, 66, 66, 73, 73, 74, 74, 82, 82, 89, 89, 95, 95, 100, 100, 125, 125, 131, 131, 136, 136, 137, 137, 144, 144, 147, 147, 147, 147, 152, 152, 157, 157, 161, 161, 166, 166, 171, 171, 171, 171, 173, 173, 180, 180, 182, 182, 188, 188, 203, 203, 210, 210], "q = (1/2, 1/2, 1/2)": [38, 45, 50, 50, 61, 65, 66, 68, 69, 70, 73, 74, 77, 80, 81, 88, 92, 92, 96, 97, 104, 105, 109, 115, 134, 136, 137, 137, 139, 142, 144, 145, 146, 146, 148, 149, 152, 152, 153, 157, 159, 160, 161, 163, 164, 170, 171, 172, 173, 175, 177, 177, 188, 194, 194, 194, 202, 203, 211, 213]}, "dispersion_cm-1": {"(ζ, 0, 0)": {"ζ = 0": [0, 0, 0, 40, 56, 63, 63, 64, 68, 74, 75, 77, 77, 77, 82, 85, 91, 100, 101, 101, 107, 108, 109, 115, 133, 136, 137, 137, 140, 140, 141, 141, 143, 144, 145, 147, 153, 154, 156, 157, 160, 162, 166, 168, 169, 172, 172, 173, 174, 174, 177, 179, 183, 186, 193, 199, 199, 209, 212, 218], "ζ = 1/2*": [41, 46, 47, 50, 52, 58, 65, 67, 67, 71, 74, 75, 76, 78, 83, 89, 91, 92, 96, 101, 101, 104, 120, 122, 133, 133, 137, 139, 140, 141, 144, 145, 146, 146, 146, 151, 152, 153, 156, 157, 160, 162, 165, 165, 166, 167, 169, 172, 173, 175, 176, 178, 190, 191, 193, 193, 197, 206, 206, 212], "ζ = 1": [37, 37, 53, 53, 62, 62, 66, 66, 66, 66, 73, 73, 74, 74, 82, 82, 89, 89, 95, 95, 100, 100, 125, 125, 131, 131, 136, 136, 137, 137, 144, 144, 147, 147, 147, 147, 152, 152, 157, 157, 161, 161, 166, 166, 171, 171, 171, 171, 173, 173, 180, 180, 182, 182, 188, 188, 203, 203, 210, 210]}, "(0, ζ, 0)": {"ζ = 0": [0, 0, 0, 40, 56, 63, 63, 64, 68, 75, 75, 77, 77, 77, 82, 85, 91, 100, 101, 107, 107, 108, 108, 109, 133, 134, 137, 137, 140, 140, 141, 141, 142, 145, 147, 153, 154, 154, 156, 157, 160, 162, 162, 168, 169, 172, 172, 172, 173, 174, 177, 179, 182, 186, 193, 199, 199, 209, 212, 220], "ζ = 1/2*": [27, 27, 49, 51, 56, 59, 60, 65, 67, 68, 71, 79, 80, 81, 83, 84, 92, 93, 95, 96, 99, 107, 113, 115, 131, 133, 135, 138, 139, 139, 141, 144, 147, 147, 150, 150, 151, 154, 155, 156, 158, 159, 161, 165, 167, 168, 168, 172, 174, 175, 180, 181, 181, 186, 191, 198, 199, 207, 215, 216], "ζ = 1": [37, 37, 50, 50, 57, 57, 65, 65, 70, 70, 70, 70, 80, 80, 81, 81, 88, 88, 97, 97, 101, 101, 123, 123, 132, 132, 136, 136, 137, 137, 143, 143, 147, 147, 152, 152, 152, 152, 158, 158, 158, 158, 166, 166, 168, 168, 171, 171, 173, 173, 179, 179, 181, 181, 190, 190, 200, 200, 211, 211]}, "(0, 0, ζ)": {"ζ = 0": [0, 0, 0, 40, 56, 63, 63, 64, 68, 74, 75, 77, 77, 77, 82, 85, 91, 100, 101, 101, 108, 108, 109, 110, 133, 134, 136, 137, 140, 140, 140, 141, 143, 145, 147, 153, 154, 156, 157, 160, 162, 162, 167, 168, 169, 172, 172, 172, 173, 174, 174, 179, 183, 186, 191, 193, 199, 209, 212, 224], "ζ = 1/2*": [14, 16, 26, 36, 47, 61, 64, 68, 71, 71, 74, 77, 77, 79, 79, 84, 91, 95, 103, 106, 107, 108, 109, 112, 132, 134, 137, 137, 139, 140, 141, 141, 142, 143, 149, 153, 154, 156, 158, 158, 163, 163, 165, 167, 169, 169, 170, 172, 175, 177, 177, 179, 184, 185, 191, 192, 199, 205, 216, 223], "ζ = 1": [26, 26, 33, 33, 51, 51, 62, 62, 71, 71, 77, 77, 77, 77, 85, 85, 88, 88, 106, 106, 109, 109, 111, 111, 132, 132, 138, 138, 140, 140, 140, 140, 142, 142, 154, 154, 155, 155, 156, 156, 164, 164, 166, 166, 168, 168, 171, 171, 177, 177, 179, 179, 185, 185, 191, 191, 201, 201, 220, 220]}}, "density_of_states": {"bin_width_cm-1": 20, "percent_of_modes": [0, 2, 6, 14, 10, 6, 9, 20, 18, 8, 6, 0]}, "mean_frequency_cm-1": 130, "mean_frequency_by_element_cm-1": {"Lu": 103, "Se": 148}, "debye_temperature_of_the_mean_frequency_K": 249, "widest_gap_cm-1": 0, "zero_point_energy_meV_per_atom": 24.1, "vibrational_free_energy_meV_per_atom": {"50 K": 23, "100 K": 18, "200 K": -6, "298 K": -42, "600 K": -195, "1000 K": -458}, "vibrational_entropy_J_per_K_mol_atoms": {"50 K": 5.4, "100 K": 15.3, "200 K": 30.0, "298 K": 39.4, "600 K": 56.5, "1000 K": 69.2}, "isochoric_heat_capacity_J_per_K_mol_atoms": {"50 K": 9.9, "100 K": 18.5, "200 K": 23.0, "298 K": 24.0, "600 K": 24.7, "1000 K": 24.9}, "isochoric_specific_heat_at_298_K_J_per_g_K": 0.205, "mean_on_site_force_constant_N_per_m": {"Lu": 131, "Se": 109}, "rms_displacement_along_one_axis_at_298_K_Å": {"Lu": 0.089, "Se": 0.089}, "rms_displacement_along_one_axis_at_0_K_Å": {"Lu": 0.034, "Se": 0.041}, "rms_displacement_by_axis_at_298_K_Å": {"Lu": {"a": 0.092, "b": 0.088, "c": 0.087}, "Se": {"a": 0.09, "b": 0.088, "c": 0.09}}}, "structure": {"origin_choice": 2, "cell": {"a": 7.962, "b": 11.194, "c": 23.798}, "sites": [["Lu", "16g", 0.125, 0.125, 0.0413], ["Lu", "16g", 0.125, 0.125, 0.3771], ["Se", "16e", 0.3709, 0.125, 0.125], ["Se", "32h", 0.1198, 0.3734, 0.2068]], "relaxed_in": "r²SCAN+rVV10", "starting_structure": "a calculated one from the Materials Project"}, "ground_state": {"method": "r²SCAN+rVV10", "program": "dft", "energy_above_hull_meV_per_atom": 0, "magnetic_order": "none"}, "notes_on_the_results": {"notes": ["The zone's boundary is listed only where a wave doubles the cell. The softest mode there has 64% of its kinetic energy on Lu and 36% on Se, and moves the atoms mostly along b.", "The spectrum has no gap wider than 6 cm⁻¹.", "The remaining notes are on the crystal's structure and ground state.", "Learned potentials relaxed some other structures of this formula and put them higher, and DFT didn't calculate them, so one may still be lower."]}, "run_times": {"this_property": ["r²SCAN+rVV10 single point, 75 runs: from 29 s (20 atoms, 72 k-points) to 4.3 min (40 atoms, 36 k-points) on 16 vCPUs, summing to 2.4 h.", "r²SCAN DFPT permittivity and Born charges with their ground state (20 atoms, 32 k-points, further k-points of its own for the field's response): 4.2 min on 16 vCPUs (Intel Xeon).", "phonopy, phonon spectrum and thermal properties from given force constants (20 atoms): 10 s on 4 vCPUs (Intel Xeon).", "phonopy, phonon density of states from given force constants (20 atoms): 4 s on 4 vCPUs (Intel Xeon).", "phonopy, phonon dispersion from given force constants (20 atoms): 2 s on 4 vCPUs (Intel Xeon).", "Together these used 40 vCPU-hours."]}}